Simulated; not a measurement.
{"formula": "WCrB2", "space_group": "Amm2", "property": "optical response and colour of a metal", "method": {"name": "r²SCAN", "program": "dft", "known_error": "In our tests on 21 metals, its reflectance near 633 nm missed the measured one by 4 percentage points in the median, but by 19 to 28 in copper, TiN and AuAl₂, and in an earlier test by 38 in VN."}, "notes": ["The spectrum is that of independent particles, without local fields or spin–orbit coupling. The free electrons' damping isn't calculated, but taken as 0.1 eV. The transitions between bands are smeared by 0.1 eV, and their lifetimes, which would smooth peaks and dips, are left out.", "A reflectance is a flat surface's at normal incidence, and the colour is that of its mirror reflection in daylight. They and ε are means over polarisations. The film is free-standing and has that mean ε, and the sunlight is AM1.5G. The sphere is far smaller than the wavelength, and a value for a range is a mean over photon energy.", "These are the figures of the magnetic order that is given, and can change much with that order. The plasma energy and colour can be far off if the moments are false.", "The lowest plasmon is taken as the first energy at which ε₁ rises through zero with an ε₂ under 2, or under 5 if that zero is sharp.", "The remaining notes are on the crystal's structure and ground state.", "r²SCAN puts the magnetic metals Cr, Fe and Co too low in energy beside many of their compounds, so one that has been made can seem unstable, most of all where that element is among its competing phases.", "r²SCAN can give a metal moments that are too large, or that the real one lacks, and can choose the wrong order."], "values": {"unscreened_plasma_energy_of_free_electrons_eV": 3.62, "least_unscreened_plasma_energy_over_polarisations_eV": 3.33, "polarisation_of_plasmon_and_onset": "along a", "lowest_plasmon_eV": null, "interband_onset_eV": null, "reflectance_percent": {"450 nm": 50, "550 nm": 55, "633 nm": 55, "650 nm": 55}, "permittivity_at_633_nm": {"ε1": 1.3, "ε2": 23}, "interband_ε2": {"0.5 eV": 108, "0.75 eV": 67, "1 eV": 45, "1.25 eV": 29, "1.5 eV": 24, "2 eV": 22, "3 eV": 14, "5 eV": 12}, "colour_CIELAB": {"L*": 79, "a*": -2, "b*": 4, "C*": 5}, "sunlight_absorbed_by_an_opaque_piece_percent": 41, "daylight_through_a_10_nm_film_percent": 20, "width_of_hyperbolic_range_eV": 0.0, "absorption_of_a_small_sphere_in_water_um2_per_um3": {"400 to 700 nm": 14, "700 to 1350 nm": 4.9}, "mean_interband_ε2_from_800_to_2500_nm": 50}, "structure": {"cell": {"a": 2.997, "b": 3.134, "c": 8.119}, "sites": [["W", "2a", 0, 0, 0], ["Cr", "2b", 0.5, 0, 0.2907], ["B", "2a", 0, 0, 0.7146], ["B", "2b", 0.5, 0, 0.5891]], "relaxed_in": "r²SCAN", "starting_structure": "a calculated one from the Materials Project"}, "ground_state": {"method": "r²SCAN", "program": "dft", "energy_above_hull_meV_per_atom": 2, "magnetic_order": "antiferromagnetic"}, "notes_on_the_results": {"notes": ["The free electrons' plasma energy is 3.62 eV (3.8 along a, 3.7 along b and 3.3 along c). The plasmon is given for light polarised along a, where the crystal conducts best. That polarisation's ε₁ first rises through zero at 1.62 eV, but with an ε₂ of 22 that is too damped to count as a plasmon. That polarisation has no plasmon up to 24 eV.", "For light polarised along a, the ε₂ of the transitions between bands is already over 1 at 0.3 eV, the lowest energy that is looked at, so no onset is given.", "At 633 nm, by axis, ε is 0.14 + 20i along a, −0.15 + 27i along b and 4.0 + 22i along c. Depending on the polarisation, it reflects 53% along a, 59% along b and 52% along c, a contrast of 6 points by the unrounded values.", "The absorption of a small sphere of it in water has no strong, clear peak between 0.5 and 5 eV, but rises to 41 μm² per μm³ by 5 eV. The sphere's plasmon needs ε₁ near −3.5 and a small ε₂.", "From 6.59 eV to 7.53 eV, ε₁ is negative for one polarisation and positive for another, and that is the widest of several such stretches. But to count as hyperbolic it has to be larger in size than ε₂ in both, and no such range is 0.05 eV wide. Within that stretch it comes nearest at 7.12 eV, where ε is −0.84 + 7.3i along a, 0.68 + 8.5i along b and −0.52 + 7.8i along c."]}, "run_times": {"this_property": ["r²SCAN single point with independent-particle optics (8 atoms, 3,072 k-points, 82 bands, k·p interpolation between the k-points, spin-polarised): 2.0 min on 16 vCPUs (AMD EPYC)."]}}